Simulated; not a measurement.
{"formula": "InAl2As3", "space_group": "Cc", "property": "surface energy and band edges", "of": {"face": "(1 1 0)", "terminations": ["As, with In at 0.25 Å and As at 1.09 Å beneath it as cut", "In, with As at 0.24 Å and Al at 0.98 Å beneath it as cut"]}, "method": {"name": "r²SCAN+rVV10 on a slab", "program": "dft"}, "notes": ["The cut breaks 6.0 In–As (2.61 to 2.63 Å) and 4.0 Al–As (2.44 to 2.47 Å) bonds per nm², for the two new faces together.", "The slab's two sides differ, so its energy and stress are their means, and any pair of numbers is in the order of the terminations.", "The slab is bare and stoichiometric. A learned potential (PET-OMat) chose its cut.", "The remaining notes are on the crystal's structure and ground state.", "The gap in r²SCAN+rVV10 is typically 20 to 30% too narrow, by our tests."], "caution": "Some of these results are doubtful; see the notes after them.", "structure": {"cell": {"a": 7.094, "b": 12.304, "c": 7.09, "beta": 109.35}, "sites": [["In", "4a", 0, 0.0862, 0], ["Al", "4a", 0.0007, 0.2534, 0.5007], ["Al", "4a", 0.0006, 0.4172, 1], ["As", "4a", 0.1075, 0.4178, 0.3675], ["As", "4a", 0.1329, 0.2605, 0.8693], ["As", "4a", 0.1367, 0.0926, 0.3901]], "relaxed_in": "r²SCAN+rVV10", "starting_structure": "a calculated one from the Alexandria database", "slab": {"atoms": 36, "thickness_A": 17.6, "surface_cell": {"a": 7.09, "b": 7.1, "gamma": 99.5}}}, "values": {"mean_surface_energy_J_per_m2": null, "ionisation_energy_eV": null, "electron_affinity_eV": null}, "ground_state": {"method": "r²SCAN+rVV10", "program": "dft", "energy_above_hull_meV_per_atom": 3, "magnetic_order": "none"}, "notes_on_the_results": {"notes": ["As cut, the slab has an electric field inside, from a polar cut or from charge that passes between its sides, and it wasn't relaxed. Another termination of this face needn't have one. Such a field tilts a slab's levels, and makes its energy depend on its thickness. So its figures are unreliable, and none is given as a value."], "on_the_method": {"known_error": "None applies, since it gives no value."}}, "run_times": {"this_property": ["The learned potential PET-OMat, first guess at the structure, which DFT may not use (12 atoms): 8 s on 4 vCPUs (Intel Xeon).", "The learned potential PET-OMat, screening and relaxations of candidate slabs, 5 runs (at most 128 atoms): from 70 s (1 face) to 5.9 min (14 faces) on 16 vCPUs (AMD EPYC), summing to 12 min.", "r²SCAN+rVV10 relaxation in a fixed cell (24 atoms, 9 k-points, cell with vacuum, 4 steps): 99 s on 4 vCPUs (Intel Xeon Platinum 8259CL).", "r²SCAN+rVV10 relaxation in a fixed cell, 3 runs (cell with vacuum, 5 steps): from 37 s (36 atoms, 9 k-points) to 1.8 min (96 atoms, 4 k-points) on 16 vCPUs (AMD EPYC), summing to 3.2 min.", "r²SCAN+rVV10 single point, 7 runs: from 13 s (12 atoms, 36 k-points) to 23 s (12 atoms, 45 k-points) on 4 vCPUs, summing to 2.3 min.", "r²SCAN+rVV10 single point, 19 runs: from 19 s (36 atoms, 9 k-points, cell with vacuum) to 2.6 min (36 atoms, 64 k-points, cell with vacuum) on 16 vCPUs (AMD EPYC), summing to 18 min.", "r²SCAN+rVV10 single point with band energies, 2 runs (cell with vacuum): 42 s (36 atoms, 9 k-points, bands at 20 k-points) and 3.5 min (96 atoms, 4 k-points, bands at 12 k-points) on 16 vCPUs (AMD EPYC).", "r²SCAN+rVV10 single point with band energies, 2 runs (12 atoms, bands at 1 k-point): 14 s (3×3×3 k-mesh) and 16 s (36 k-points) on 4 vCPUs (AMD EPYC).", "HSE06 single point with band energies (12 atoms, 36 k-points, bands at 2 k-points): 38 s on 16 vCPUs (AMD EPYC).", "HSE06 single point, 2 runs (cell with vacuum): 3.4 min (24 atoms, 4 k-points) and 19 min (60 atoms, 2 k-points) on 16 vCPUs (AMD EPYC).", "Together these used 16 vCPU-hours.", "These runs were for 8 cuts of its faces together."]}}